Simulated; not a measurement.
{"series": "Ti(N(CH3)2)4* → Ti(N(CH3)2)3* + N(CH3)2*, on the clean faces of conductors", "what_changes": "the face", "about": "These values are gathered from the members' own records, and the series may have further members that aren't given here. A pair of members is compared in the methods that have both. The methods disagree on it if two put it in opposite orders, each by more than any stated margin, and it's otherwise too close to tell if one is within that margin. Signs are counted likewise. A percentage is null where the mean size is within the margin. Agreement between methods doesn't show that they're right.", "quantities": [{"quantity": "the reaction's energy, in eV", "methods_and_checks": ["Plane-wave PAW DFT. rev-vdW-DF2 made the structures and vibrations, from starts that learned potentials proposed, and r²SCAN+rVV10, optB88-vdW and RPBE are single points on those structures. optB88-vdW is close kin to rev-vdW-DF2, so their agreement shows little, and RPBE has no dispersion, so it binds large fragments too weakly. A star marks what is adsorbed. Each fragment is alone in its cell on a clean face, where a film that grows is crowded and rough. Energies are electronic, with no zero-point energy unless they say so. Against 9 binding energies of H, O and small molecules on Ru, Rh and Ir, derived from measurements, the mean absolute error was 0.33 eV (29% of the mean size) in rev-vdW-DF2, 0.49 (43%) in r²SCAN+rVV10, 0.33 (29%) in optB88-vdW and 0.29 (25%) in RPBE. In rev-vdW-DF2, all of them were too strong. RPBE's error is mostly that of NH₃ and two alkanes, which it binds too weakly or not at all. In rev-vdW-DF2, 7 differences between them of over 0.2 eV (0.61 on average) were 25% off, and 100% had the right sign. So rev-vdW-DF2 missed our pass mark (0.2 eV and 25%, with differences under 50% off and 85% right in sign). Trends between faces are barely tested. No measured case had a halogen, a precursor or a large ligand, or was on Mo or a compound. In all 26 whole reactions that were checked against tabulated enthalpies (of metal halides, carbonyls and RuO₄), all four methods put the way from the gaseous precursor to the film too far uphill, by a mean 1.6 to 1.9 eV a molecule (47% to 57% of the mean size). Their spread doesn't show this error, and how it's shared among the steps is unknown."], "members": [{"member": "Al₃Ti(110)", "note": "Ti(N(CH3)2)4* is taken as it lands from the gas, with no full bond from its Ti to the slab. A form with one may be much lower, and may be the one in which it lands on another face.", "rev-vdW-DF2": -1.34, "r²SCAN+rVV10": -1.43, "optB88-vdW": -1.28, "RPBE": -1.47}, {"member": "C49-TiSi₂(021)", "note": "Ti(N(CH3)2)4* is taken as it lands from the gas, with no full bond from its Ti to the slab. A form with one may be much lower, and may be the one in which it lands on another face.", "rev-vdW-DF2": -1.18, "r²SCAN+rVV10": -1.23, "optB88-vdW": -1.07, "RPBE": -1.08}, {"member": "C54-TiSi₂(111)", "note": "Ti(N(CH3)2)4* is taken as it lands from the gas, with no full bond from its Ti to the slab. A form with one may be much lower, and may be the one in which it lands on another face.", "rev-vdW-DF2": -0.41, "r²SCAN+rVV10": -0.43, "optB88-vdW": -0.29, "RPBE": -0.32}, {"member": "C54-TiSi₂(131)", "rev-vdW-DF2": -1.56, "r²SCAN+rVV10": -1.53, "optB88-vdW": -1.58, "RPBE": -2.05}, {"member": "TiSi(210)", "rev-vdW-DF2": -0.96, "r²SCAN+rVV10": -0.93, "optB88-vdW": -0.81, "RPBE": -0.81}, {"member": "Ti₅Si₃(0001)", "note": "Ti(N(CH3)2)4* has no spin in r²SCAN+rVV10, which would make the slab a stronger magnet. Its energy includes rev-vdW-DF2's change with spin less the clean slab's, of 0.00 eV. Ti(N(CH3)2)3* has no spin in r²SCAN+rVV10, which would make the slab a stronger magnet. Its energy includes rev-vdW-DF2's change with spin less the clean slab's, of -0.04 eV. Ti(N(CH3)2)3* had the program's warning on its electronic state: unconfirmed state. N(CH3)2* has no spin in r²SCAN+rVV10, which would make the slab a stronger magnet. Its energy includes rev-vdW-DF2's change with spin less the clean slab's, of -0.04 eV. N(CH3)2* had the program's warning on its electronic state: unconfirmed state.", "rev-vdW-DF2": -1.27, "r²SCAN+rVV10": -1.26, "optB88-vdW": -1.11, "RPBE": -0.99}, {"member": "γ-TiAl(110)", "note": "Ti(N(CH3)2)4* is taken as it lands from the gas, with no full bond from its Ti to the slab. A form with one may be much lower, and may be the one in which it lands on another face.", "rev-vdW-DF2": -1.29, "r²SCAN+rVV10": -1.34, "optB88-vdW": -1.21, "RPBE": -1.14}]}, {"quantity": "the barrier, as the rise from the reactants to the highest of them, the top and the products, in eV"}]}